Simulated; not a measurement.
{"formula": "CuRhO2", "space_group": "P6_3/mmc", "property": "orbital make-up of the electronic states", "method": {"name": "r²SCAN, with Löwdin's projections of the states", "program": "our DFT code", "known_error": "In our tests on 61 crystals, our DFT code and VASP agreed within 0.05 eV on a centre and 1 point on a share nine times in ten, but another choice of orbitals often changes a share by 10 to 60% of itself, and typically moves a centre by 0.1 eV, or by 0.3 for an early metal's d and 0.7 for a metal's p."}, "notes": ["Our DFT code projects the states on free atoms' orbitals, made orthogonal by Löwdin's method, and our own script averages over energy, so counts and shares are approximate.", "A shell's centre is the mean energy of the middle 80% of its filled states, over all its element's atoms, and its marks are the means around their 10% and 90% points. Its count includes its share of the bonds, so a formally empty shell has one too.", "What a shell has below the lowest energy that is counted, as in the 2s bands of N, O and F, is left out, so its count can be short.", "Energies are from the valence-band top, and states are counted down to −12 eV. A shell may have gaps between its marks, so its centre is a mean and needn't be a level. Weight in a distant band can pull a mark far out, and the centre too.", "The shares of the highest filled and the lowest empty state are means over any states that are degenerate with them. Those within 0.3 eV can differ, since a flatter band nearby can outweigh that state.", "The rest of the states lies in shells that aren't named, such as most elements' outer s, or in no orbital, as between the atoms. Most metals' empty p shells aren't projected on, so their neighbours' counts and shares take in part of that weight.", "The remaining notes are on the crystal's structure and ground state.", "r²SCAN puts Cu's and Ag's filled d levels too high, so such a compound's gap is typically 0.8 to 1.5 eV too narrow, and can close."], "values": {"filled_shells": {"Cu 3d": {"electrons_per_atom": 9.6, "centre_eV": -1.86, "lower_mark_eV": -3.7, "upper_mark_eV": -1.0}, "Rh 4d": {"electrons_per_atom": 7.3, "centre_eV": -2.48, "lower_mark_eV": -6.9, "upper_mark_eV": -0.6}, "O 2p": {"electrons_per_atom": 4.9, "centre_eV": -5.42, "lower_mark_eV": -7.3, "upper_mark_eV": -1.7}}, "shares_within_0.3_eV_of_the_valence_band_top_percent": {"Cu 3d": 43, "Rh 4d": 27, "O 2p": 19, "the rest": 11}, "shares_within_0.3_eV_of_the_conduction_band_bottom_percent": {"Rh 4d": 52, "O 2p": 10, "Cu 3d": 9, "the rest": 29}, "shares_of_the_highest_filled_state_percent": {"Cu 3d": 41, "Rh 4d": 29, "O 2p": 22, "the rest": 9}, "shares_of_the_lowest_empty_state_percent": {"Rh 4d": 53, "Cu 3d": 11, "O 2p": 6, "the rest": 30}}, "structure": {"cell": {"a": 3.085, "c": 11.351}, "sites": [["Cu", "2c", "1/3", "2/3", 0.25], ["Rh", "2a", 0, 0, 0], ["O", "4f", "1/3", "2/3", 0.0892]], "relaxed_in": "r²SCAN", "starting_structure": "a calculated one from the Open Quantum Materials Database"}, "ground_state": {"method": "r²SCAN", "program": "our DFT code", "energy_above_hull_meV_per_atom": 0, "magnetic_order": "none"}, "run_times": {"this_property": ["Our DFT code, r²SCAN single point with density of states (8 atoms, 243 k-points, 2,205-point k-mesh for the density of states): 17 s on 4 vCPUs (AMD EPYC)."]}}